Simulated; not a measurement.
{"formula": "Ta", "space_group": "Im-3m", "property": "the elastic constants, and the bulk, shear and Young's moduli", "method": {"name": "small strains, starting from the crystal as relaxed in optB86b-vdW", "program": "VASP 6.6.1", "run_in": "optB86b-vdW", "as_run": ["VASP strained the relaxed crystal, in optB86b-vdW."], "in_general": "The cell is strained slightly along each independent direction, its atoms are relaxed, and the elastic constants are read from the stresses, in the ground state's own method and magnetic order. The moduli are Hill's means for a dense polycrystal at 0 K. They say how a perfect crystal gives at first, and nothing of when it yields or breaks. Our DFT code, VASP or ABINIT gives the forces and stresses, and our own scripts fit the constants to them. Outside our DFT code they also relax the atoms, and they correct VASP's stress for its cutoff."}, "notes": ["VASP strained the relaxed crystal, in optB86b-vdW."], "values": {"bulk_modulus_in_GPa": 205, "shear_modulus_in_GPa": 65, "Young's_modulus_in_GPa": 175}, "structure": {"cell": {"a": 3.295}, "sites": [["Ta", "2a", 0, 0, 0]], "relaxed_in": "optB86b-vdW", "starting_structure": "a measured one from the Crystallography Open Database"}, "notes_on_the_results": {"notes": ["Elastic constants in GPa (atoms relaxed under strains of about 2%): C₁₁ = 277, C₁₂ = 169, C₄₄ = 72.6.", "A polycrystal, by Hill's mean: bulk modulus 205 GPa, shear modulus 64.6 GPa, Young's modulus 175 GPa, Poisson's ratio 0.36."]}, "run_times": {"this_calculation": ["The learned potential PET-OMat, finite-difference Hessian to precondition DFT's relaxation, 2 runs (1 atom): 1 s each on 4 vCPUs (AMD EPYC).", "VASP, optB86b-vdW relaxation in a fixed cell for the elastic constants, 2 runs (1 atom, 29×29×29 k-mesh, 1 step): 61 s to 1.8 min each on 16 vCPUs (AMD EPYC).", "Together these used 46 vCPU-minutes."]}}